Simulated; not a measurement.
{"material": "BiClTe on HfS₃", "family": "stacked monolayers of unlike semiconductors", "design": {"first": "HfS3", "second": "BiClTe"}, "what": "The band offsets of one monolayer on another. The barrier for an electron is the second sheet's conduction edge less the first's, and for a hole the first's valence edge less the second's. Where a sheet's two faces are of different elements, the one named last faces the other sheet. A polar sheet's free structure may be given either way up. No sheet's stability was tested. Structures are Cartesian, in Å.", "method": "The programs are VASP 6.6.1 (our patched build r9) and our DFT code, both without spin polarisation. Each free sheet is relaxed in r²SCAN+rVV10 in VASP, within its structure type, after a rough relaxation in PBEsol. Its band edges against the vacuum are from HSE06 in VASP, plus a shift by spin–orbit coupling. Its r²SCAN edges, which are given for comparison, are also VASP's, without the coupling. For HfS₃, the spin–orbit shift is from r²SCAN in VASP. For BiClTe, the spin–orbit shift is the difference between HSE06's bands with and without the coupling, in our DFT code. That sheet's bands are then interpolated onto a finer k-mesh, with the help of r²SCAN's bands with the coupling, also from our DFT code. The rise in the vacuum level across BiClTe is from HSE06 in VASP, plus what the coupling adds to it in our DFT code's HSE06. A slightly strained common cell gives the spacing, the binding and the dipole that joining makes, which is added to the offsets. The stack is relaxed in r²SCAN+rVV10 in VASP, with no dipole correction, and then in our DFT code, with a dipole correction, to forces of 0.03 eV/Å. Its binding and dipole are from single points in r²SCAN+rVV10 in our DFT code, with a dipole correction and without spin–orbit coupling. The common cell stands for a twisted or incommensurate stack, on which the spacing and binding depend. The sheets' mixing of states and screening of each other are left out, as are excitons, and an alloy is one ordered cell. The check against measurements used only VASP, with spin–orbit shifts from r²SCAN, so the steps in our DFT code are untested against measurement.", "check_against_measurements": {"summary": "No barrier for electrons was scored against a measurement in this family. Five between dichalcogenides of Mo, W or Pt were missed by 0.07 eV on average (Baranowski 2017, Li 2021, Catanzaro 2023, Zhao 2024, Zhang 2025). The one that was found for another sheet, from MoS₂ into BN, is converted from two measurements for holes that disagree (Xing 2020, Huberich 2026), and the calculation is 1.3 eV under their mean. The barrier for holes failed its check, mostly through doubtful measurements that it missed by up to 2.8 eV, as from WSe₂ into SnS₂ (Zribi 2019). It was 0.4 to 0.5 eV too small into BN from three dichalcogenides (Ulstrup 2019, Sushko 2020, Magorrian 2022), and 0.4 too large from MoSe₂ into PbI₂ (Xiao 2020). From WS₂ into GaS it is 0.97 eV, against 0.58 for stoichiometric GaS and 0.92 for a sulphur-poor film (Lu 2021). The least change below is a guess from those misses. No binding energy was checked.", "properties": {"barrier for electrons": {"bar": "unchecked", "least_change_taken_as_resolved": "0.6 eV"}}, "failed": {"barrier for holes": "an error in a change of 1.12 eV, against a bar of 0.35 and 1.07 for predicting no change, mostly through three doubtful measurements among nine"}}, "caution": "Some of these results are doubtful; see the notes after them.", "first": {"name": "HfS3", "formula": "HfS3", "structure_type": "chains of trigonal prisms, like ZrSe₃", "edges_against_the_facing_vacuum_eV": {"r2SCAN": {"valence": -6.212, "conduction": -4.74}, "HSE06": {"valence": -6.55, "conduction": -4.603}, "HSE06_with_spin_orbit_shift": {"valence": -6.542, "conduction": -4.604}}, "edges_in_this_cell's_zone": ["0.25 Å⁻¹ from Γ", "Γ"], "gap_eV": 1.937, "least_direct_gap_eV": 1.941, "vacuum_rise_from_far_to_facing_side_eV": 0.0, "before_relaxing": {"symbols": ["Hf", "Hf", "S", "S", "S", "S", "S", "S"], "cell": [[3.627681, 0.0, 0.0], [0.0, 5.182528, 0.0], [0.0, 0.0, 19.890601]], "positions": [[2.720761, 0.718521, 11.319666], [0.90692, 3.279243, 8.570935], [0.90692, 4.841576, 12.849191], [0.90692, 0.702165, 9.474437], [2.720761, 3.295599, 10.416165], [0.90692, 1.742153, 12.890601], [2.720761, 2.255611, 7.0], [2.720761, 4.338716, 7.041411]]}, "relaxed": {"symbols": ["Hf", "Hf", "S", "S", "S", "S", "S", "S"], "cell": [[3.589597, 0.0, 0.0], [0.0, 5.108571, 0.0], [0.0, 0.0, 19.871308]], "positions": [[2.692198, 0.693097, 11.312253], [0.897399, 3.247617, 8.559054], [0.897399, 4.76112, 12.862485], [0.897399, 0.693672, 9.459936], [2.692198, 3.247043, 10.411372], [0.897399, 1.72512, 12.871308], [2.692198, 2.215595, 7.0], [2.692198, 4.288166, 7.008822]]}}, "second": {"name": "BiClTe", "formula": "BiTeCl", "structure_type": "octahedra, like CdI₂", "edges_against_the_facing_vacuum_eV": {"r2SCAN": {"valence": -6.131, "conduction": -3.958}, "HSE06": {"valence": -6.347, "conduction": -3.876}, "HSE06_with_spin_orbit_shift": {"valence": -5.883, "conduction": -4.546}}, "edges_in_this_cell's_zone": ["Γ", "Γ"], "gap_eV": 1.337, "least_direct_gap_eV": 1.337, "vacuum_rise_from_far_to_facing_side_eV": -1.3, "before_relaxing": {"symbols": ["Cl", "Bi", "Te"], "cell": [[3.7752, 0.0, 0.0], [-1.8876, 3.269419, 0.0], [0.0, 0.0, 17.550974]], "positions": [[0.0, 2.179613, 7.0], [0.0, 0.0, 8.489593], [1.8876, 1.089806, 10.550974]]}, "relaxed": {"symbols": ["Cl", "Bi", "Te"], "cell": [[4.247868, 0.0, 0.0], [-2.123934, 3.678762, 0.0], [0.0, 0.0, 17.38931]], "positions": [[-0.0, 2.452508, 7.0], [-0.0, 0.0, 8.623537], [2.123934, 1.226254, 10.38931]]}}, "alignment": "type II, with electrons in HfS₃ and holes in BiClTe, 1.24 eV apart", "barriers_from_first_into_second_eV": {"electron": 0.092, "hole": -0.693}, "stack": {"principal_strains": [[0.0283, -0.0068], [0.0069, -0.0261]], "spacing_A": 3.515, "rigid_binding_meV_per_A2": 13.73, "rise_of_second_sheet_by_the_dipole_eV": 0.034, "before_relaxing": {"symbols": ["Hf", "Hf", "S", "S", "S", "S", "S", "S", "Hf", "Hf", "S", "S", "S", "S", "S", "S", "Hf", "Hf", "S", "S", "S", "S", "S", "S", "Hf", "Hf", "S", "S", "S", "S", "S", "S", "Hf", "Hf", "S", "S", "S", "S", "S", "S", "Hf", "Hf", "S", "S", "S", "S", "S", "S", "Hf", "Hf", "S", "S", "S", "S", "S", "S", "Hf", "Hf", "S", "S", "S", "S", "S", "S", "Hf", "Hf", "S", "S", "S", "S", "S", "S", "Cl", "Bi", "Te", "Cl", "Bi", "Te", "Cl", "Bi", "Te", "Cl", "Bi", "Te", "Cl", "Bi", "Te", "Cl", "Bi", "Te", "Cl", "Bi", "Te", "Cl", "Bi", "Te", "Cl", "Bi", "Te", "Cl", "Bi", "Te", "Cl", "Bi", "Te"], "cell": [[11.006306, 0.0, 0.0], [0.409865, 15.315328, 0.0], [0.0, 0.0, 26.752618]], "positions": [[2.770113, 0.692627, 11.312253], [1.004045, 3.245416, 8.559054], [1.044522, 4.757894, 12.862485], [0.935743, 0.693202, 9.459936], [2.838414, 3.244843, 10.411372], [0.963328, 1.723951, 12.871308], [2.81083, 2.214094, 7.0], [2.866258, 4.28526, 7.008822], [2.906734, 5.797737, 11.312253], [1.140667, 8.350525, 8.559054], [1.181143, 9.863003, 12.862485], [1.072365, 5.798311, 9.459936], [2.975036, 8.349952, 10.411372], [1.09995, 6.82906, 12.871308], [2.947452, 7.319203, 7.0], [3.00288, 9.390369, 7.008822], [3.043356, 10.902846, 11.312253], [1.277288, 13.455635, 8.559054], [1.317765, 14.968112, 12.862485], [1.208987, 10.90342, 9.459936], [3.111658, 13.455061, 10.411372], [1.236571, 11.934169, 12.871308], [3.084073, 12.424312, 7.0], [3.139501, 14.495479, 7.008822], [6.438881, 0.692627, 11.312253], [4.672814, 3.245416, 8.559054], [4.71329, 4.757894, 12.862485], [4.604512, 0.693202, 9.459936], [6.507183, 3.244843, 10.411372], [4.632097, 1.723951, 12.871308], [6.479598, 2.214094, 7.0], [6.535026, 4.28526, 7.008822], [6.575503, 5.797737, 11.312253], [4.809435, 8.350525, 8.559054], [4.849912, 9.863003, 12.862485], [4.741134, 5.798311, 9.459936], [6.643805, 8.349952, 10.411372], [4.768718, 6.82906, 12.871308], [6.61622, 7.319203, 7.0], [6.671648, 9.390369, 7.008822], [6.712125, 10.902846, 11.312253], [4.946057, 13.455635, 8.559054], [4.986534, 14.968112, 12.862485], [4.877755, 10.90342, 9.459936], [6.780427, 13.455061, 10.411372], [4.90534, 11.934169, 12.871308], [6.752842, 12.424312, 7.0], [6.80827, 14.495479, 7.008822], [10.10765, 0.692627, 11.312253], [8.341582, 3.245416, 8.559054], [8.382059, 4.757894, 12.862485], [8.27328, 0.693202, 9.459936], [10.175952, 3.244843, 10.411372], [8.300865, 1.723951, 12.871308], [10.148367, 2.214094, 7.0], [10.203795, 4.28526, 7.008822], [10.244272, 5.797737, 11.312253], [8.478204, 8.350525, 8.559054], [8.518681, 9.863003, 12.862485], [8.409902, 5.798311, 9.459936], [10.312573, 8.349952, 10.411372], [8.437487, 6.82906, 12.871308], [10.284989, 7.319203, 7.0], [10.340417, 9.390369, 7.008822], [10.380893, 10.902846, 11.312253], [8.614826, 13.455635, 8.559054], [8.655302, 14.968112, 12.862485], [8.546524, 10.90342, 9.459936], [10.449195, 13.455061, 10.411372], [8.574109, 11.934169, 12.871308], [10.421611, 12.424312, 7.0], [10.477039, 14.495479, 7.008822], [7.920781, 10.380218, 19.752618], [8.64993, 12.700723, 18.129081], [6.302839, 12.236622, 16.363308], [8.809573, 6.203311, 19.752618], [9.538722, 8.523815, 18.129081], [7.191631, 8.059714, 16.363308], [9.698364, 2.026403, 19.752618], [10.427514, 4.346908, 18.129081], [8.080423, 3.882807, 16.363308], [3.955748, 11.772521, 19.752618], [4.684898, 14.093025, 18.129081], [2.337807, 13.628924, 16.363308], [4.84454, 7.595613, 19.752618], [5.57369, 9.916118, 18.129081], [3.226599, 9.452017, 16.363308], [5.733332, 3.418706, 19.752618], [6.462481, 5.73921, 18.129081], [4.11539, 5.275109, 16.363308], [7.031989, 14.557126, 19.752618], [7.351273, 1.562303, 18.129081], [5.004182, 1.098202, 16.363308], [0.879507, 8.987916, 19.752618], [1.608657, 11.30842, 18.129081], [10.267872, 10.844319, 16.363308], [1.768299, 4.811008, 19.752618], [2.497449, 7.131513, 18.129081], [11.156664, 6.667412, 16.363308], [2.657091, 0.634101, 19.752618], [3.386241, 2.954605, 18.129081], [1.03915, 2.490504, 16.363308], [10.997021, 13.164823, 19.752618], [0.31, 0.17, 18.129081], [9.37908, 15.021227, 16.363308]]}, "relaxed": {"symbols": ["Hf", "Hf", "S", "S", "S", "S", "S", "S", "Hf", "Hf", "S", "S", "S", "S", "S", "S", "Hf", "Hf", "S", "S", "S", "S", "S", "S", "Hf", "Hf", "S", "S", "S", "S", "S", "S", "Hf", "Hf", "S", "S", "S", "S", "S", "S", "Hf", "Hf", "S", "S", "S", "S", "S", "S", "Hf", "Hf", "S", "S", "S", "S", "S", "S", "Hf", "Hf", "S", "S", "S", "S", "S", "S", "Hf", "Hf", "S", "S", "S", "S", "S", "S", "Cl", "Bi", "Te", "Cl", "Bi", "Te", "Cl", "Bi", "Te", "Cl", "Bi", "Te", "Cl", "Bi", "Te", "Cl", "Bi", "Te", "Cl", "Bi", "Te", "Cl", "Bi", "Te", "Cl", "Bi", "Te", "Cl", "Bi", "Te", "Cl", "Bi", "Te"], "cell": [[11.006306, 0.0, 0.0], [0.409865, 15.315328, 0.0], [0.0, 0.0, 26.825074]], "positions": [[2.718841, 0.678856, 11.299068], [0.964984, 3.234047, 8.544461], [1.04697, 4.778078, 12.876819], [0.887855, 0.678112, 9.461551], [2.797159, 3.235074, 10.382019], [0.882784, 1.752044, 12.787603], [2.803442, 2.193781, 7.014476], [2.798351, 4.273422, 7.010632], [2.881694, 5.783625, 11.298658], [1.106121, 8.342704, 8.559462], [1.169994, 9.866534, 12.871523], [1.043645, 5.78385, 9.460417], [2.943532, 8.340588, 10.395357], [1.055322, 6.855229, 12.78801], [2.944038, 7.305052, 7.02459], [2.935576, 9.384308, 7.02419], [3.001694, 10.888434, 11.315229], [1.233462, 13.442813, 8.558104], [1.284087, 14.98965, 12.863704], [1.167731, 10.891226, 9.479887], [3.065828, 13.44379, 10.398074], [1.164264, 11.945576, 12.842294], [3.071138, 12.400371, 7.026679], [3.063751, 14.479754, 7.022584], [6.386192, 0.689294, 11.301131], [4.633798, 3.236357, 8.547997], [4.730561, 4.735486, 12.807845], [4.556619, 0.680899, 9.463169], [6.470887, 3.237613, 10.381755], [4.538521, 1.734788, 12.816443], [6.469221, 2.198163, 7.011347], [6.464322, 4.277822, 7.013362], [6.549688, 5.794675, 11.295512], [4.775341, 8.345333, 8.556664], [4.860186, 9.854634, 12.846156], [4.710987, 5.792546, 9.46066], [6.610509, 8.344745, 10.396337], [4.707413, 6.813518, 12.854818], [6.613377, 7.308337, 7.021213], [6.605792, 9.387773, 7.024564], [6.672839, 10.899905, 11.315401], [4.901269, 13.443439, 8.558863], [4.970357, 14.971528, 12.854132], [4.837715, 10.894087, 9.478037], [6.733185, 13.447847, 10.39697], [4.813867, 11.933494, 12.846386], [6.740438, 12.404061, 7.026271], [6.732468, 14.483239, 7.026305], [10.054308, 0.685121, 11.297406], [8.302709, 3.238318, 8.544038], [8.384693, 4.72398, 12.789548], [8.223933, 0.689103, 9.462442], [10.136923, 3.236264, 10.380347], [8.223322, 1.695857, 12.877162], [10.138673, 2.195959, 7.010763], [10.135694, 4.275759, 7.010018], [10.22054, 5.787275, 11.295754], [8.443363, 8.345804, 8.556841], [8.508646, 9.842851, 12.842757], [8.380398, 5.79454, 9.459544], [10.27639, 8.342883, 10.394562], [8.39609, 6.801753, 12.856874], [10.282515, 7.306585, 7.023833], [10.275693, 9.385855, 7.024961], [10.340288, 10.893917, 11.319409], [8.570524, 13.445895, 8.560936], [8.621809, 14.934117, 12.791688], [8.50789, 10.897207, 9.479997], [10.40652, 13.445418, 10.396009], [8.50371, 11.921976, 12.871816], [10.406985, 12.403198, 7.026168], [10.400537, 14.482446, 7.025549], [8.010467, 10.385745, 19.717952], [8.736422, 12.709798, 18.093344], [6.369957, 12.287097, 16.295144], [8.914856, 6.271259, 19.779877], [9.593347, 8.55794, 18.072922], [7.22139, 8.060881, 16.289911], [9.854971, 2.013719, 19.833117], [10.50776, 4.37429, 18.200949], [8.142551, 3.88732, 16.418831], [4.051661, 11.740887, 19.730166], [4.776479, 14.091185, 18.133911], [2.419178, 13.680068, 16.32372], [4.938248, 7.653874, 19.749916], [5.640432, 9.938577, 18.052435], [3.25989, 9.452985, 16.282045], [5.87682, 3.464575, 19.827906], [6.540237, 5.78076, 18.148548], [4.151449, 5.278753, 16.402287], [7.165911, 14.510384, 19.786328], [7.456526, 1.574868, 18.216885], [5.089235, 1.146522, 16.428669], [0.9484, 9.03065, 19.729662], [1.685822, 11.324902, 18.062919], [10.316156, 10.874714, 16.27791], [1.892895, 4.866937, 19.818234], [2.558888, 7.170421, 18.13145], [11.191774, 6.654122, 16.358548], [2.808678, 0.603019, 19.81215], [3.479046, 2.977932, 18.219778], [1.117928, 2.533331, 16.426283], [11.11858, 13.131114, 19.748757], [0.41873, 0.176505, 18.164488], [9.461471, 15.084967, 16.382874]]}}, "notes_on_the_results": {"warnings": ["One barrier is too near zero for this method to settle the type of alignment."]}, "run_times": ["HSE06 bands of a free sheet in our DFT code, on 12×12 k-points (3 atoms): 20 s on 16 vCPUs (Intel Xeon).", "HSE06 bands of a free sheet with spin–orbit coupling in our DFT code, on 12×12 k-points (3 atoms): 348 s on 16 vCPUs (Intel Xeon).", "r²SCAN bands of a free sheet with spin–orbit coupling in our DFT code, on 24×24 k-points (3 atoms): 67 s on 16 vCPUs (AMD EPYC).", "relaxation in r²SCAN+rVV10, in our DFT code (105 atoms): 113 s on 16 vCPUs (AMD EPYC).", "single point in r²SCAN+rVV10, in our DFT code, 3 runs (33 to 105 atoms): 31 to 89 s each on 16 vCPUs (AMD EPYC, Intel Xeon)."]}